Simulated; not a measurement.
{"formula": "Cu2ZnSi", "space_group": "R3m", "property": "relaxed structure and formation energy", "method": {"name": "r²SCAN", "program": "dft", "known_error": "On alloys and other crystals with few anions or none in our tests, it missed measured formation enthalpies by 0.05 eV per atom and volumes by 1.5% on average. Its competing phases and elements may have used any of our builds. Put on one zero, their energies agreed within 0.13 meV per atom in nine of ten, but about one magnetic run in fifty ended in another state."}, "notes": ["A learned potential took the relaxation's first steps, and DFT finished it. No distortion of lower symmetry was looked for, except any that an order of spins or orbitals brings, so the crystal may be unstable against one.", "The hull is built from a list of measured and predicted phases of these elements, in the same method. Most of those were relaxed by a learned potential and then loosely by DFT, which in a few left the potential's cell as it was.", "In our tests the cohesive energies of 22 transition metals missed by 0.4 eV per atom on average, and a compound carries its elements' errors in proportion.", "The states at the Fermi level are averaged over about 0.1 eV.", "A label such as Cu1 counts that element's sites, in the structure's order.", "The formation energy is relative to fcc Cu, hcp Zn and diamond Si.", "Our list of phases has no other structure of this formula, so none was compared."], "values": {"formation_energy_eV_per_atom": 0.032, "energy_above_hull_meV_per_atom": 118, "cohesive_energy_eV_per_atom": 3.45, "band_gap_eV": 0.0, "states_at_fermi_level_per_eV_per_atom": 0.23, "unenhanced_sommerfeld_coefficient_mJ_per_K2_per_mol_of_atoms": 0.54, "density_g_per_cm3": 7.35, "volume_Å3_per_atom": 12.45, "magnetic_order": "none", "dimensions_of_bonding": 3, "is_polar": true, "nearest_neighbours_Å": {"Cu–Si": 2.47, "Cu–Zn": 2.59}, "neighbours": {"Cu1": "3 Si at 2.48 Å, 3 Zn at 2.59 Å and 6 Cu at 2.68 Å [cuboctahedron]", "Cu2": "3 Si at 2.47 Å, 3 Zn at 2.59 Å and 6 Cu at 2.68 Å [anticuboctahedron]", "Zn": "6 Cu at 2.59 Å and 6 Zn at 2.68 Å [anticuboctahedron]", "Si": "6 Cu (3 at 2.47 and 3 at 2.48 Å) and 6 Si at 2.68 Å [cuboctahedron]"}, "lowest_mixture_of_other_formulas": [{"formula": "Cu4Si", "space_group": "P2_13", "share_of_atoms": 0.43, "formation_energy_eV_per_atom": -0.081, "structure_is_from": "our own calculations"}, {"formula": "Cu5Zn8", "space_group": "I-43m", "share_of_atoms": 0.406, "formation_energy_eV_per_atom": -0.126, "structure_is_from": "the Materials Project"}, {"formula": "Si", "share_of_atoms": 0.164}], "energy_above_that_mixture_meV_per_atom": 118}, "structure": {"cell": {"a": 2.678, "c": 24.057}, "sites": [["Cu", "3a", 0, 0, 0], ["Cu", "3a", 0, 0, 0.1727], ["Zn", "3a", 0, 0, 0.4198], ["Si", "3a", 0, 0, 0.5862]], "relaxed_in": "r²SCAN", "before_relaxation": {"source": "a calculated one from the Alexandria database", "space_group": "R3m", "cell": {"a": 2.715, "c": 24.361}, "sites": [["Cu", "3a", 0, 0, 0], ["Cu", "3a", 0, 0, 0.1728], ["Zn", "3a", 0, 0, 0.4198], ["Si", "3a", 0, 0, 0.5863]]}}, "notes_on_the_results": {"notes": ["No lower state came from starting with parallel spins.", "Its electrons could fill whole bands, but these overlap the next by at least 1.24 eV."]}, "run_times": {"relaxation_and_ground_state": ["The learned potential PET-MAD, first guess at the structure, which DFT may not use (4 atoms): 12 s on 4 vCPUs (Intel Xeon).", "r²SCAN single point, 4 runs (4 atoms): from 7 s (196 k-points, spin-polarised) to 13 s (784 k-points, spin-polarised, light settings) on 4 vCPUs (Intel Xeon), summing to 38 s.", "r²SCAN relaxation (4 atoms, 784 k-points, 6 steps): 14 s on 4 vCPUs (Intel Xeon).", "r²SCAN relaxation (4 atoms, 4,563 k-points, 5 steps): 14 s on 16 vCPUs (Intel Xeon).", "r²SCAN single point with band energies (4 atoms, 1,024 k-points, bands at 438 k-points): 17 s on 4 vCPUs (Intel Xeon).", "Together these used 9.1 vCPU-minutes."]}}